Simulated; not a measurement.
{"formula": "La2RhPd", "space_group": "C2/m", "property": "electric field gradients and quadrupole couplings", "method": {"name": "r²SCAN", "program": "our DFT code", "known_error": "In our tests on 74 crystals, 83 quadrupole couplings of various elements lay typically 10% from the measured ones, and within 25% four times in five, though small ones can be far off."}, "notes": ["The gradients are for atoms at rest. Vzz is the tensor's principal value of largest size. A coupling is the size of eQVzz/h, for the isotope's tabulated quadrupole moment Q (Stone, IAEA, INDC(NDS)-0833, 2021). A site's number counts its element's sites in the structure's order.", "The gradient at Pd is what is left of large parts that cancel. In our repeats of gradients over 0.3 × 10²¹ V/m² that passed our other checks, our DFT code's and VASP's sizes differed by over a quarter at 3 of 36 sites of Pd and 12 of 55 of Pt."], "caution": "Some of these results are doubtful; see the notes after them.", "values": {"sites": {"La1": {"Vzz_1e21_V_per_m2": -1.46, "asymmetry": 0.72, "Vzz_axis": "along b", "isotope": "139La", "quadrupole_coupling_size_MHz": 7.28, "highest_NQR_line_MHz": 1.47}, "La2": {"Vzz_1e21_V_per_m2": 1.16, "asymmetry": 0.29, "Vzz_axis": "at 62° to its shortest bond (to Rh)", "isotope": "139La", "quadrupole_coupling_size_MHz": 5.75, "highest_NQR_line_MHz": 1.22}, "Rh": {"Vzz_1e21_V_per_m2": -6.94, "asymmetry": 0.86}, "Pd": {"Vzz_1e21_V_per_m2": 4.83, "asymmetry": 0.34, "isotope": "105Pd", "quadrupole_coupling_size_MHz": 77.1, "highest_NQR_line_MHz": 22.6}}}, "structure": {"cell": {"a": 14.326, "b": 3.984, "c": 8.695, "beta": 127.18}, "sites": [["La", "4i", 0.1361, 0, 0.2484], ["La", "4i", 0.1349, 0, 0.7727], ["Rh", "4i", 0.4063, 0, 0.0282], ["Pd", "4i", 0.4135, 0, 0.5401]], "relaxed_in": "r²SCAN", "starting_structure": "a guess, made by putting other elements into another crystal's structure, and relaxing or resizing it with learned potentials"}, "ground_state": {"method": "r²SCAN", "program": "our DFT code", "energy_above_hull_meV_per_atom": 0, "magnetic_order": "none"}, "notes_on_the_results": {"notes": ["At Rh and Pd, a coarser mesh of k-points may change the gradient by up to a quarter, or by 0.04 × 10²¹ V/m² where it is small.", "Where the asymmetry is near 1, Vzz's sign and axis say little."]}, "run_times": {"this_property": ["Our DFT code, r²SCAN single point with electric field gradients, 2 runs (8 atoms): 22 s (1,080 k-points) and 40 s (2,304 k-points) on 16 vCPUs (AMD EPYC)."]}}